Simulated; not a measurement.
{"formula": "RbBe2VF8", "space_group": "R-3", "property": "electric field gradients and quadrupole couplings", "method": {"name": "r²SCAN+U (U = 1 eV on V)", "program": "dft", "known_error": "In our tests on 74 crystals, none a known magnet or with a U, 83 quadrupole couplings lay typically 10% from the measured ones, but small ones can be far off, and in four salts with nearly degenerate d orbitals Fe's Mössbauer splittings were mostly 1.6 to 3 times too large."}, "notes": ["The gradients are for atoms at rest. Vzz is the tensor's principal value of largest size. A coupling is the size of eQVzz/h, for the isotope's tabulated quadrupole moment Q (Stone, IAEA, INDC(NDS)-0833, 2021). A site's number counts its element's sites in the structure's order.", "The gradients are those of the magnetic state, whose order, uneven filling of the orbitals or slight distortion can give a site a gradient or an asymmetry that the structure's symmetry forbids. Where it makes a site's atoms differ, the largest is given. An NQR line leaves out the hyperfine field of that order, which would split it.", "The remaining notes are on the crystal's structure and ground state.", "In our tests on five chlorides and bromides, the gap in r²SCAN with a U was up to 1.5 eV too narrow. We have tested no fluoride, whose gap may be several eV too narrow.", "r²SCAN+U can choose the wrong magnetic order, or give one to a crystal that really has none."], "caution": "The crystal's structure or ground state is in some doubt; see the notes after the results.", "values": {"sites": {"Rb": {"Vzz_1e21_V_per_m2": 6.5, "asymmetry": 0.0, "isotope": "87Rb", "quadrupole_coupling_size_MHz": 21.0, "highest_NQR_line_MHz": 10.5}, "Be": {"Vzz_1e21_V_per_m2": -0.41, "asymmetry": 0.0, "isotope": "9Be", "quadrupole_coupling_size_MHz": 0.526, "highest_NQR_line_MHz": 0.263}, "V": {"Vzz_1e21_V_per_m2": 8.14, "asymmetry": 0.0, "Vzz_axis": "along c", "isotope": "51V", "quadrupole_coupling_size_MHz": 10.2, "highest_NQR_line_MHz": 2.19}, "F1": {"Vzz_1e21_V_per_m2": 5.24, "asymmetry": 0.0}, "F2": {"Vzz_1e21_V_per_m2": 9.04, "asymmetry": 0.19}}}, "structure": {"cell": {"a": 4.819, "c": 24.337}, "sites": [["Rb", "3a", 0, 0, 0], ["Be", "6c", 0, 0, 0.2374], ["V", "3b", 0, 0, 0.5], ["F", "6c", 0, 0, 0.2982], ["F", "18f", 0.0136, 0.3807, 0.8804]], "relaxed_in": "r²SCAN+U (U = 1 eV on V)", "starting_structure": "a calculated one from the Alexandria database"}, "ground_state": {"method": "r²SCAN+U", "program": "dft", "energy_above_hull_meV_per_atom": 8, "magnetic_order": "ferromagnetic", "kind_of_order_is_decided_in_this_method": false}, "notes_on_the_results": {"notes": ["By Löwdin's projections, V's d orbitals hold 3.03 electrons, and dxy + dx²−y² − (dxz + dyz)/2 − dz² is +0.56, with z along the axis of Vzz. These counts move charge from anions to cations, so they compare only between sites with like neighbours, and to about 0.03 electron. A positive imbalance makes Vzz more positive, but uneven p orbitals, which aren't counted, often outweigh it.", "The remaining notes are on the crystal's structure and ground state.", "The magnetic order is undecided, since the lowest states are too close to rank with confidence.", "The electrons with a U may settle in several states, and this is the lowest that a search found in this cell."]}, "run_times": {"this_property": ["r²SCAN+U single point with electric field gradients (12 atoms, 256 k-points, spin-polarised): 17 s on 16 vCPUs (Intel Xeon).", "r²SCAN+U single point (12 atoms, 256 k-points, spin-polarised): 10 s on 16 vCPUs (Intel Xeon).", "Together these used 7.2 vCPU-minutes."]}}